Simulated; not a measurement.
{"formula": "EuAgSeF", "space_group": "P4/nmm", "property": "magnetic moments under pressure", "method": {"name": "r²SCAN, from cells of slightly less and more volume with the shape and atoms relaxed, at 0 K", "program": "dft", "known_error": "In our tests of r²SCAN on three strongly magnetic metals, the net moment's fall with pressure was within 12% of the measured one in two of them, but three times too small in YFe₂, and in 29 crystals whose d ln m/d ln V was 1 or more, another meta-GGA found no magnetic order in half, and typically differed by a factor of two in the rest."}, "notes": ["The remaining notes are on the crystal's structure and ground state.", "r²SCAN can make the volume of a compound of divalent Eu 5% too small.", "r²SCAN can choose the wrong magnetic order in a metal."], "caution": "The crystal's structure or ground state is in some doubt; see the notes after the results.", "values": {"log_moment_slope_with_log_volume": 0.0, "hydrostatic_bulk_modulus_GPa": 61.2}, "structure": {"origin_choice": 2, "cell": {"a": 4.114, "c": 9.318}, "sites": [["Ag", "2a", 0.75, 0.25, 0], ["Eu", "2c", 0.25, 0.25, 0.3475], ["Se", "2c", 0.25, 0.25, 0.7974], ["F", "2b", 0.75, 0.25, 0.5]], "relaxed_in": "r²SCAN", "starting_structure": "a measured one from the Crystallography Open Database"}, "ground_state": {"method": "r²SCAN", "program": "dft", "energy_above_hull_meV_per_atom": 16, "magnetic_order": "ferromagnetic", "kind_of_order_is_decided_in_this_method": false}, "notes_on_the_results": {"notes": ["With 2% less and more volume (steps of 0.02 in ln V), and the shape and atoms relaxed, in the same magnetic order, the pressure changes by +1.28 and −1.17 GPa, which is a bulk modulus of 61.2 GPa. Each 1% of volume changes a by 0.26% and c by 0.48%.", "The integral of the spin density's size, which is 1.77 μB per atom, changes by 0.00% when squeezed and by +0.01% when stretched, so d ln m/d ln V is 0.00. The net moment changes by +0.002 and −0.002 μB per formula unit.", "The remaining notes are on the crystal's structure and ground state.", "Going by its formulas, the lowest mixture of competing phases holds more trivalent Eu than the crystal does. r²SCAN binds that ion too weakly, and so puts the crystal too low against that mixture.", "The magnetic order is undecided, since the lowest states are too close to rank with confidence.", "r²SCAN puts europium's filled 4f states too high, which often closes a gap, and then makes its magnetic order unreliable. In that functional the crystal's electrons nearly fill whole bands, so the real one may well be a semiconductor."]}, "run_times": {"this_property": ["r²SCAN relaxation in a fixed cell, 7 runs (8 atoms, 576 k-points, spin-polarised): from 15 s (1 step) to 30 s (3 steps) on 16 vCPUs (AMD EPYC), summing to 2.6 min."]}}